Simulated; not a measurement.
{"formula": "PbMoO4", "space_group": "I4_1/a", "property": "the gap in a hybrid whose share of exact exchange follows the crystal's screening", "method": {"name": "a dielectric-dependent hybrid, starting from the crystal as relaxed in r²SCAN", "program": "dft", "run_in": "DD-r²SCANH with spin–orbit coupling", "in_general": "DD-r²SCANH is r²SCAN with a share 1/ε∞ of exact exchange at every range. Elements beyond Ni bring spin–orbit coupling, except beside some lanthanides. Zero-point motion, narrowing wide gaps by up to 1 eV, is omitted. Allowing for both, over 39 solids (Riemelmoser et al., 2026, Nat. Commun. 17, 8323) its mean error was 0.1 eV for gaps under 4.5 eV and 0.4 above. HSE06 rivals it only below 2 eV. The DFT code gives the permittivity and the levels, and our own scripts find the band edges among them.", "caveats": ["This hybrid has no fitted number, but its authors chose r²SCAN as its base by agreement with measured band gaps, and this crystal may have been among those compared."]}, "notes": ["The DFT code calculated the crystal as relaxed in r²SCAN, with no atom moved, in the dielectric-dependent hybrid DD-r²SCANH, which here is r²SCAN with 20.4% exact exchange at every range."], "structure": {"origin_choice": 2, "cell": {"a": 5.455, "c": 12.067}, "sites": [["Pb", "4a", 0, 0.25, 0.125], ["Mo", "4b", 0, 0.25, 0.625], ["O", "16f", 0.1385, 0.0165, 0.7063]], "relaxed_in": "r²SCAN", "starting_structure": "a measured one from the Crystallography Open Database"}, "values": {"band_gap_by_DD-r²SCANH_in_eV": 4.22, "excess_of_the_least_direct_gap_over_the_band_gap_by_DD-r²SCANH_in_eV": 0.14, "electronic_permittivity_by_r²SCAN": 4.91}, "notes_on_the_results": {"notes": ["That share is the inverse of the electronic permittivity, which by perturbation theory in r²SCAN is 4.91, the mean of the principal values 4.65, 5.04 and 5.04.", "Band gap in DD-r²SCANH, with spin–orbit coupling: 4.22 eV, indirect, from a point near k = (0.34, 0.4, 0) to a point near k = (0.47, 0.03, 0.01). The least direct gap is 4.36 eV, at a point near k = (0.47, 0.01, 0). Without the coupling the band gap is 4.37 eV. Here k is in the reciprocal axes of the conventional cell."]}, "run_times": {"this_calculation": ["r²SCAN DFPT permittivity and Born charges with their ground state (12 atoms, 75 k-points, 144-point k-mesh for the field's response in a reduced basis): 99 s on 16 vCPUs (Intel Xeon).", "r²SCAN-based global hybrid single point with band energies (12 atoms, 75 k-points, bands at 6 k-points): 42 s on 16 vCPUs (AMD EPYC).", "r²SCAN-based global hybrid+SOC single point with band energies (12 atoms, 75 k-points, bands at 4 k-points): 4.5 min on 16 vCPUs (Intel Xeon).", "Together these used 1.8 vCPU-hours."]}}